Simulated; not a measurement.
{"formula": "Ag8GeS6", "space_group": "Pna2_1", "property": "relaxed structure and ground state", "method": {"name": "rev-vdW-DF2", "program": "VASP 6.6.1", "in_general": "The crystal is relaxed with density functional theory in VASP, a plane-wave PAW code, using rev-vdW-DF2, a nonlocal van der Waals functional, with spin. DFT starts from a learned potential's guess (PET-MAD or PET-OMat) where that lies near the starting structure, and from the starting structure too where the guess goes far. A few collinear magnetic orders are tried wherever a moment survives, and the relaxation keeps the starting symmetry unless such an order lowers it. All this is at 0 K, for perfectly ordered crystals, without zero-point energy, spin–orbit coupling or a Hubbard U. VASP gives the energies, forces and stresses, and our own optimiser moves the atoms and the cell, with the stress corrected for the finite cutoff."}, "values": {"volume_Å3_per_atom": 19.92, "density_g_per_cm3": 6.27, "formation_energy_eV_per_atom": -0.15, "band_gap_eV": 0.52, "least_direct_gap_eV": 0.52, "magnetic_order": "none"}, "structure": {"cell": {"a": 15.157, "b": 7.454, "c": 10.581}, "sites": [["Ag", "4a", 0.0137, 0.0207, 0], ["Ag", "4a", 0.0588, 0.2366, 0.2227], ["Ag", "4a", 0.0682, 0.5818, 0.8977], ["Ag", "4a", 0.0923, 0.6112, 0.5835], ["Ag", "4a", 0.1337, 0.2758, 0.755], ["Ag", "4a", 0.2212, 0.0123, 0.969], ["Ag", "4a", 0.2314, 0.8814, 0.5688], ["Ag", "4a", 0.2415, 0.643, 0.788], ["Ge", "4a", 0.1231, 0.7333, 0.2346], ["S", "4a", 0.0028, 0.7264, 0.1118], ["S", "4a", 0.1149, 0.8402, 0.7524], ["S", "4a", 0.1178, 0.2792, -0.0086], ["S", "4a", 0.1221, 0.4945, 0.3638], ["S", "4a", 0.1281, 0.9775, 0.3602], ["S", "4a", 0.2408, 0.7313, 0.1073]], "relaxed_in": "rev-vdW-DF2", "starting_structure": "a measured one from the Crystallography Open Database", "before_relaxation": {"space_group": "Pna2_1", "cell": {"a": 15.149, "b": 7.476, "c": 10.589}, "sites": [["Ag", "4a", 0.0169, 0.0104, 0], ["Ag", "4a", 0.0622, 0.2257, 0.2348], ["Ag", "4a", 0.0677, 0.5617, 0.9165], ["Ag", "4a", 0.0813, 0.5908, 0.5939], ["Ag", "4a", 0.127, 0.2231, 0.7741], ["Ag", "4a", 0.2237, 0, 0.9797], ["Ag", "4a", 0.2273, 0.8842, 0.5822], ["Ag", "4a", 0.2412, 0.6277, 0.8034], ["Ge", "4a", 0.1243, 0.7285, 0.2495], ["S", "4a", 0.0046, 0.73, 0.1295], ["S", "4a", 0.1136, 0.8131, 0.763], ["S", "4a", 0.1224, 0.2668, 0.009], ["S", "4a", 0.1225, 0.49, 0.3725], ["S", "4a", 0.1274, 0.9684, 0.3741], ["S", "4a", 0.2418, 0.7335, 0.1275]]}}, "measured": ["Measured at an unlisted temperature: a = 15.149 Å, b = 7.476 Å and c = 10.589 Å (Eulenberger, Monatshefte für Chemie - Chemical Monthly, 1977; COD 9009692). The relaxed volume is 0.3% smaller. In the measured cell, the relaxed fractional coordinates put the farthest atom 0.41 Å from its measured place. One Ag atom's 3 nearest Ag in the measured crystal lie at a mean of 3.10 Å, and in the relaxed one the same atoms lie at a mean of 2.96 Å. Either the calculation or the measurement may be at fault, since published coordinates are often much less sure than the cell."], "notes_on_the_results": {"notes": ["Relaxed Ag₈GeS₆: space group Pna2_1, 60 atoms in the primitive cell, 19.92 Å³ per atom, 6.27 g/cm³", "Neighbours: Ag1 has 4 S (3 at 2.49 to 2.61 and 1 at 3.32 Å) and 3 Ag (1 at 2.93, 1 at 3.16 and 1 at 3.30 Å) [AgS₄, with angles of 86 to 138°; 1 more S at 3.46 Å]. Ag2 has 4 S at 2.62 to 2.71 Å and 4 Ag at 2.93 to 3.18 Å. Ag3 has 4 S at 2.56 to 2.96 Å and 3 Ag (2 at 2.91 and 1 at 3.00 Å) [AgS₄, with angles of 80 to 144°]. Ag4 has 3 S (1 at 2.49, 1 at 2.52 and 1 at 2.92 Å, the nearest two 151° apart) and 5 Ag at 2.92 to 3.16 Å [1 more S at 3.43 Å]. Ag5 has 4 S (3 at 2.48 to 2.56 and 1 at 3.26 Å) and 4 Ag at 2.91 to 3.28 Å. Ag6 has 4 S (3 at 2.54 to 2.63 and 1 at 3.08 Å) and 5 Ag at 3.03 to 3.37 Å. Ag7 has 4 S at 2.55 to 2.80 Å and 3 Ag (1 at 2.92, 1 at 2.93 and 1 at 3.03 Å) [AgS₄, with angles of 88 to 143°]. Ag8 has 2 S at 2.45 Å (169° apart) and 5 Ag at 2.91 to 3.21 Å. Ge has 4 S (3 at 2.24 and 1 at 2.26 Å) [GeS₄ tetrahedron, angles 106 to 113°]. S1 and S5 have 1 Ge at 2.24 to 2.26 Å and 4 Ag at 2.45 to 2.92 Å. S2 has 8 Ag (5 at 2.45 to 2.71 and 3 at 3.08 to 3.32 Å). S3 has 6 Ag at 2.49 to 2.63 Å. S4 has 1 Ge at 2.24 Å and 4 Ag (3 at 2.52 to 2.63 and 1 at 2.96 Å). S6 has 1 Ge at 2.24 Å and 3 Ag (1 at 2.48, 1 at 2.57 and 1 at 2.67 Å). The shortest Ag–Ge distance is 3.67 Å.", "DFT ends in this structure both from the starting structure and from a learned potential's guess.", "Formation energy: −0.150 eV per atom, from fcc Ag (space group Fm-3m), Ge (space group Fd-3m) and orthorhombic S₈ (space group Fddd).", "Magnetism: no moments survive from a start with parallel spins.", "Band gap (rev-vdW-DF2): 0.52 eV, direct, at Γ."]}, "run_times": {"this_calculation": ["The learned potential PET-MAD, first guess at the structure, which DFT may not use (60 atoms): 21 s on 4 vCPUs (AMD EPYC).", "VASP, rev-vdW-DF2 single point, 5 runs (60 atoms): from 10 min (4 k-points, spin-polarised, light settings) to 26 min (32 k-points) on 32 vCPUs (AMD EPYC), summing to 93 min.", "The learned potential PET-OMat, finite-difference Hessian to precondition DFT's relaxation, 2 runs (60 atoms): 17 to 24 s each on 4 vCPUs (AMD EPYC).", "VASP, rev-vdW-DF2 relaxation, 2 runs (60 atoms): 62 min (12 k-points, 6 steps) and 88 min (4 k-points, 9 steps) on 32 vCPUs.", "VASP, rev-vdW-DF2 single point with band energies (60 atoms, 16 k-points, bands at 72 k-points): 1.7 h on 32 vCPUs (AMD EPYC).", "Together these used 185 vCPU-hours."]}}